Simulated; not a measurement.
{"fragment": "TiBr2", "formula": "TiBr2", "face": "Al₃Ti(110)", "about": "Part of a network of reactions for the thermal atomic layer deposition of Al3Ti on itself. The slab was cut from the crystal at rev-vdW-DF2's lattice (a = 3.833, c = 8.610 Å), and is 8.1 Å thick, with its lowest 57% of atoms held and Al outermost. In rev-vdW-DF2 it had the lowest surface energy of 23 endings of 9 low-index faces that aren't polar, each in its smallest cell, at chemical potentials midway between those of the film's equilibria with its two neighbouring solids. In rev-vdW-DF2's tests of this slab with Cl, CO and an adatom, a finer k-mesh than the energies' moved an energy of adsorption by up to 0.03 eV (1.9%), a wider cell (where the site was the same) by 0.007 eV (0.5%), and more held layers by 0.07 eV (4.5%), where the percentages are of those energies' mean size.", "method": "Plane-wave PAW DFT. rev-vdW-DF2 made the structures and vibrations, from starts that learned potentials proposed, and r²SCAN+rVV10, optB88-vdW and RPBE are single points on those structures. optB88-vdW is close kin to rev-vdW-DF2, so their agreement shows little, and RPBE has no dispersion, so it binds large fragments too weakly. A star marks what is adsorbed. Each fragment is alone in its cell on a clean face, where a film that grows is crowded and rough. Energies are electronic, with no zero-point energy unless they say so. The slab is Al66Ti18, with its lowest 48 atoms held, in a cell of 1.40 nm² by 25 Å, with a dipole correction. Its k-mesh is 2×2 shifted for structures and 3×3 shifted for energies, which are extrapolated from a Gaussian smearing of 0.2 eV. Each energy had a search for lower electronic states. rev-vdW-DF2's also tested for a magnet, and the other methods have spin only where it found one. Free molecules and solids were relaxed in rev-vdW-DF2 too, in cells and meshes of their own, and each method has one cutoff for them and the slab. Atoms count as bonded within 1.22 times the sum of their covalent radii plus 0.1 Å, and hollows of different stacking aren't told apart. Wavenumbers are with the slab held still, so by the reduced mass the stretch of a bond to one of its atoms is too low, by up to about half where that atom is much the lighter.", "search": "The learned potential PET-MAD relaxed 112 starts, which were made by docking it at random sites. It then tried 64 changes to the lowest. Another learned potential relaxed 144 more starts. DFT relaxed 5 of the proposed structures.", "known_errors": ["Against 9 binding energies of H, O and small molecules on Ru, Rh and Ir, derived from measurements, the mean absolute error was 0.33 eV (29% of the mean size) in rev-vdW-DF2, 0.49 (43%) in r²SCAN+rVV10, 0.33 (29%) in optB88-vdW and 0.29 (25%) in RPBE. In rev-vdW-DF2, all of them were too strong. RPBE's error is mostly that of NH₃ and two alkanes, which it binds too weakly or not at all. In rev-vdW-DF2, 7 differences between them of over 0.2 eV (0.61 on average) were 25% off, and 100% had the right sign. So rev-vdW-DF2 missed our pass mark (0.2 eV and 25%, with differences under 50% off and 85% right in sign). Trends between faces are barely tested. No measured case had a halogen, a precursor or a large ligand, or was on Mo or a compound.", "In all 26 whole reactions that were checked against tabulated enthalpies (of metal halides, carbonyls and RuO₄), all four methods put the way from the gaseous precursor to the film too far uphill, by a mean 1.6 to 1.9 eV a molecule (47% to 57% of the mean size). Their spread doesn't show this error, and how it's shared among the steps is unknown.", "A random 75 early fragments were searched again, about three times as hard and from another seed. In rev-vdW-DF2 that found a state over 0.1 eV lower (3% of a mean formation energy) in 6 of them, by at most 0.8 eV. The larger ones among them had had about 50 to 65 starts on PET-MAD, where later ones have 112."], "formation_energy_eV": {"reaction": "Ti(solid) + 2 HBr(g) → TiBr2* + H2(g)", "rev-vdW-DF2": -3.73, "r²SCAN+rVV10": -4.12, "optB88-vdW": -3.88, "RPBE": -3.18, "range": "0.94 eV, 25% of their mean size (0.39 eV without RPBE)", "signs": "agree"}, "in_rev-vdW-DF2": {"bonded": "Ti to 4 Al and 1 Ti; Br to 1 Al (×2)", "bonds_to_the_slab_Å": {"Ti1–Ti(s)": [2.61], "Ti1–Al(s)": [2.84, 2.85, 2.91, 2.91], "Br2–Al(s)": [2.69], "Br3–Al(s)": [2.69]}, "own_bonds_Å": {"Ti1–Br2": 2.48, "Ti1–Br3": 2.48}, "bader_charge_e": -0.37, "bader_charges_e": {"Ti1": 0.98, "Br2": -0.67, "Br3": -0.67}, "work_function_eV": {"clean": 4.3, "with_it": 4.44}, "d_band_centre_of_the_bonded_atoms_when_clean_eV": 1.23, "moment_of_the_cell_μB": 0.75, "largest_move_of_a_slab_atom_Å": 0.08, "wavenumbers_cm-1": "33 34 54 76 91 124 125 245 300", "poses_and_their_eV_above_it_on_the_structures_mesh": [["Ti to 4 Al and 1 Ti; Br to 1 Al (×2)", 0.0], ["Ti to 4 Al and 1 Ti; Br to 1 Al (×2)", 0.18], ["Ti to 5 Al; Br to 1 Al (×2)", 0.22]], "structure_Å": "Ti1 0.00 0.00 1.31; Br2 1.62 -1.38 2.59; Br3 -1.61 1.38 2.59; Ti(s) 0.00 0.00 -1.30; Al(s) -1.37 -2.15 0.05; Al(s) 1.37 2.15 0.05; Al(s) 1.40 -2.21 0.04; Al(s) -1.40 2.21 0.04"}, "run_times": ["a search for a fragment's poses with the learned potential PET-MAD (87 atoms): 311 s on 16 vCPUs (AMD EPYC).", "relaxations with a learned potential, and not DFT (87 atoms): 9 s on one shared H100.", "rev-vdW-DF2 relaxation of a slab, 6 runs (84 to 87 atoms): 22 to 167 s each on 16 vCPUs (AMD EPYC).", "rev-vdW-DF2 single point on a slab, with a search for lower electronic states, 3 runs (84 to 87 atoms): 16 to 228 s each on 16 vCPUs (AMD EPYC).", "r²SCAN+rVV10 single point on a slab, with a search for lower electronic states, 2 runs (84 to 87 atoms): 87 to 3,515 s each on 16 vCPUs (AMD EPYC, Intel Xeon).", "optB88-vdW single point on a slab, with a search for lower electronic states, 2 runs (84 to 87 atoms): 23 to 512 s each on 16 vCPUs (AMD EPYC, Intel Xeon).", "RPBE single point on a slab, with a search for lower electronic states, 2 runs (84 to 87 atoms): 21 to 312 s each on 16 vCPUs (AMD EPYC, Intel Xeon).", "rev-vdW-DF2 force constants of an adsorbate by finite differences in the DFT code (87 atoms): 444 s on 16 vCPUs (AMD EPYC)."]}